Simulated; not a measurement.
{"series": "TaCp2* + H* → Ta(Cp)* + CpH* (CpH is cyclopentadiene, C5H6) (Cp is cyclopentadienyl, C5H5), on the clean faces of conductors", "what_changes": "the face", "about": "These values are gathered from the members' own records, and the series may have further members that aren't given here. A pair of members is compared in the methods that have both. The methods disagree on it if two put it in opposite orders, each by more than any stated margin, and it's otherwise too close to tell if one is within that margin. Signs are counted likewise. A percentage is null where the mean size is within the margin. Agreement between methods doesn't show that they're right.", "quantities": [{"quantity": "the reaction's energy, in eV", "methods_and_checks": ["Plane-wave PAW DFT. rev-vdW-DF2 made the structures and vibrations, from starts that learned potentials proposed, and r²SCAN+rVV10, optB88-vdW and RPBE are single points on those structures. optB88-vdW is close kin to rev-vdW-DF2, so their agreement shows little, and RPBE has no dispersion, so it binds large fragments too weakly. A star marks what is adsorbed. Each fragment is alone in its cell on a clean face, where a film that grows is crowded and rough. Energies are electronic, with no zero-point energy unless they say so. Against 9 binding energies of H, O and small molecules on Ru, Rh and Ir, derived from measurements, the mean absolute error was 0.33 eV (29% of the mean size) in rev-vdW-DF2, 0.49 (43%) in r²SCAN+rVV10, 0.33 (29%) in optB88-vdW and 0.29 (25%) in RPBE. In rev-vdW-DF2, all of them were too strong. RPBE's error is mostly that of NH₃ and two alkanes, which it binds too weakly or not at all. In rev-vdW-DF2, 7 differences between them of over 0.2 eV (0.61 on average) were 25% off, and 100% had the right sign. So rev-vdW-DF2 missed our pass mark (0.2 eV and 25%, with differences under 50% off and 85% right in sign). Trends between faces are barely tested. No measured case had a halogen, a precursor or a large ligand, or was on Mo or a compound. In all 26 whole reactions that were checked against tabulated enthalpies (of metal halides, carbonyls and RuO₄), all four methods put the way from the gaseous precursor to the film too far uphill, by a mean 1.6 to 1.9 eV a molecule (47% to 57% of the mean size). Their spread doesn't show this error, and how it's shared among the steps is unknown."], "members": [{"member": "TaSi₂(10-12)", "rev-vdW-DF2": -1.27, "r²SCAN+rVV10": -1.37, "optB88-vdW": -1.18, "RPBE": -1.37}, {"member": "ε-TaN(10-11)", "rev-vdW-DF2": 0.49, "r²SCAN+rVV10": 0.44, "optB88-vdW": 0.41, "RPBE": 0.22}]}, {"quantity": "the barrier, as the rise from the reactants to the highest of them, the top and the products, in eV"}]}